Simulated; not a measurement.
{"formula": "C24H16Cu2FeI4N8", "space_group": "P-1", "property": "refractive index and optical absorption", "method": {"name": "r²SCAN+rVV10 by independent particles, moved to HSE06's gap, without excitons, local fields, phonons or spin–orbit coupling", "program": "dft"}, "notes": ["Local fields would lower the index and the absorption most for light polarised perpendicular to its layers. In our tests on four layered semiconductors, that index less the one within the layers was 0.2 to 0.6 too high, so a large birefringence may be half the real one, and a small one many times too small or of the wrong sign. If p, d or f levels of I form a band edge, spin–orbit coupling mixes them, which can brighten a weak or forbidden transition, though not one that parity forbids, and can shrink the spread between polarisations.", "The onsets share the error of HSE06's gap. In our tests on eight compounds of Cr, Fe, Co or Ni without moments, HSE06's gap was always wider than the measured one, by 0.5 to 2.3 eV, about as much as it lay above plain r²SCAN's.", "Coordinates of k are in the reciprocal axes of the conventional cell.", "The remaining notes are on the crystal's structure and ground state.", "r²SCAN+rVV10 puts Cu's and Ag's filled d levels too high, so such a compound's gap is typically 0.6 to 1.1 eV too narrow, and can close."], "caution": "Some of these results are doubtful; see the notes after them.", "values": {"refractive_index_at_long_wavelengths": 1.97, "electronic_permittivity": 3.88, "refractive_index_at_589_nm": 2.05, "refractive_index_at_589_nm_by_polarisation": {"at 23° from a": 1.86, "at 15° from b": 2.03, "at 26° from c": 2.24}, "birefringence_at_long_wavelengths": 0.342, "birefringence_at_589_nm": 0.385, "abbe_number": 15, "onset_of_direct_absorption_at_1_per_μm_eV": 3.36, "onset_above_band_gap_eV": 0.22, "onset_of_direct_absorption_at_10_per_μm_eV": 3.56, "direct_absorption_at_589_nm_per_μm": 0, "efficiency_of_an_ideal_solar_cell_0.5_μm_thick_by_direct_absorption_percent": 2.4}, "structure": {"cell": {"a": 7.878, "b": 8.448, "c": 10.18, "alpha": 91.17, "beta": 91.51, "gamma": 92.11}, "sites": [["Cu", "2i", 0.487, 0.7226, 0.8223], ["Fe", "1a", 0, 0, 0], ["C", "2i", 0.0186, 0.5608, 0.1961], ["C", "2i", 0.0287, 0.6818, 0.1067], ["C", "2i", 0.0365, 0.4071, 0.6783], ["C", "2i", 0.0592, 0.1355, 0.7405], ["C", "2i", 0.0754, 0.2523, 0.6471], ["C", "2i", 0.2889, 0.8212, 0.8732], ["C", "2i", 0.2935, 0.1823, 0.1465], ["C", "2i", 0.4197, 0.7176, 0.3635], ["C", "2i", 0.4427, 0.3728, 0.8661], ["C", "2i", 0.4363, 0.5596, 0.3291], ["C", "2i", 0.4622, 0.2127, 0.8404], ["C", "2i", 0.4681, 0.8349, 0.2773], ["N", "2i", 0.0096, 0.1681, 0.8633], ["N", "2i", 0.1762, 0.8902, 0.916], ["N", "2i", 0.172, 0.1173, 0.1003], ["N", "2i", 0.4948, 0.486, 0.784], ["H", "2i", 0.0542, 0.4421, 0.1684], ["H", "2i", 0.0491, 0.5007, 0.6078], ["H", "2i", 0.0703, 0.661, 0.0079], ["H", "2i", 0.0881, 0.0139, 0.7191], ["H", "2i", 0.3826, 0.4125, 0.9549], ["H", "2i", 0.3937, 0.4663, 0.3931], ["H", "2i", 0.4204, 0.126, 0.9106], ["H", "2i", 0.4541, 0.9595, 0.3001], ["I", "2i", 0.1602, 0.199, 0.4583], ["I", "2i", 0.3315, 0.7688, 0.552]], "relaxed_in": "r²SCAN+rVV10", "starting_structure": "a measured one from the Crystallography Open Database"}, "ground_state": {"method": "r²SCAN+rVV10", "program": "dft", "energy_above_hull_meV_per_atom": 332, "magnetic_order": "none"}, "notes_on_the_results": {"notes": ["The shift to HSE06's gap, of 1.29 eV, is probably set by d or f levels. It would then be false for the other transitions, and this spectrum far from the real one.", "Every transition is moved up by 1.29 eV, which makes the least direct gap 3.15 eV, as in HSE06. That is also its band gap, to within 0.02 eV.", "The transition across r²SCAN+rVV10's least direct gap, at the zone-boundary point k = (0, 0, 0.5), is forbidden or nearly so: its Kane energy 2|p|²/m is under 0.01 eV. The first transition at that point whose mean Kane energy is 1 eV or more lies 2.36 eV higher.", "Some polarisation reaches 1 per μm at 3.16 eV, and at 3.39 eV all of them do, a spread of 0.23 eV. The first polarisation lies at 51° from a and the last at 38° from b, 82° apart. In between, the strongest absorption falls back to 1.4 per μm, at 3.33 eV.", "Up to 10 eV, the mean ε₂, smoothed by 0.1 eV, has 6 peaks, of which the lowest in energy and the most prominent are 2.0 at 3.6 eV, 2.0 at 4.3 eV, 3.8 at 5.8 eV and 4.1 at 7.3 eV.", "Sunlight (AM1.5G) offers 1.2 mA/cm² above the band gap of 3.14 eV, of which a film 500 nm thick on a mirror, with no reflection at its front, absorbs 0.9. With only the radiative loss of a perfect absorber with that gap, a film's efficiency would be 2.4%.", "If this gap lies between the filled and the empty d levels of Fe, HSE06 may overstate it, since in pyrite it sets such levels over 1 eV farther apart than GW does (Zhang and Jiang, 2021, Front. Chem. 9, 747972). The onsets would then be too high, and the index too low.", "The remaining notes are on the crystal's structure and ground state.", "Its volume ends 10% smaller and its cell's a ends 6% shorter than in the measured structure from which it began. The calculation leaves out thermal and zero-point expansion.", "An atom of Fe has a shortest bond of 1.91 Å, against 2.17 in the starting structure. So it may have ended in a lower spin state than the real crystal's, and then the structure, moments and gap aren't the real one's."], "on_the_method": {"known_error": "In our test on pyrite, in which so large a shift was set by d levels, this method put the edge of absorption over 1 eV too high."}}, "run_times": {"this_property": ["HSE06 single point with band energies (55 atoms, 18 k-points, bands at 7 k-points): 47 s on 32 vCPUs (AMD EPYC).", "r²SCAN+rVV10 single point with independent-particle optics (55 atoms, 36 k-points, 293 bands, k·p interpolation between the k-points): 95 s on 16 vCPUs (AMD EPYC).", "r²SCAN+rVV10 single point with independent-particle optics (55 atoms, 36 k-points, 1 k-point for the optics, 80 empty bands): 77 s on 16 vCPUs (AMD EPYC).", "Together these used 71 vCPU-minutes."]}}